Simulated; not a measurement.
{"fragment": "C", "formula": "C", "covered_by": "O*, 4 in the cell, or 3.9 a nm²", "face": "Ru(0001)", "about": "Part of a network of reactions for the thermal atomic layer deposition of Ru on itself. The slab was cut from the crystal at rev-vdW-DF2's lattice (a = 2.711, c = 4.276 Å), and is 6.4 Å thick, with its lowest 50% of atoms held. In rev-vdW-DF2's tests of this slab with Cl, CO and an adatom, a finer k-mesh than the energies' moved an energy of adsorption by up to 0.01 eV (0.5%), a wider cell (where the site was the same) by 0.01 eV (0.6%), and more held layers by 0.07 eV (3.3%), where the percentages are of those energies' mean size.", "method": "Plane-wave PAW DFT in our DFT code. rev-vdW-DF2 made the structures and vibrations, from starts that learned potentials proposed, and r²SCAN+rVV10, optB88-vdW and RPBE are single points on those structures. optB88-vdW is close kin to rev-vdW-DF2, so their agreement shows little. RPBE has no dispersion, so it binds large fragments too weakly, to the slab and to each other. A star marks what is adsorbed. Energies are electronic, with no zero-point energy unless they say so. PET-MAD ran with D3 dispersion. The slab is Ru64, with its lowest 32 atoms held, in a cell of 1.02 nm² by 20 Å, with a dipole correction. Its k-mesh is 2×2 shifted for structures and 3×3 shifted for energies, which are extrapolated from a Gaussian smearing of 0.2 eV. Each energy had a search for lower electronic states. rev-vdW-DF2's also tested for a magnet, and the other methods have spin only where it found one. In a bond or a structure the slab's atoms are marked (s) and the layer's (l), and z is from the slab's highest atom under the layer alone. Atoms count as bonded within 1.22 times the sum of their covalent radii plus 0.1 Å, and hollows of different stacking aren't told apart. Wavenumbers are with the slab held still, so by the reduced mass the stretch of a bond to one of its atoms is too low, by up to about half where that atom is much the lighter. The layer is held still too, so the stretch of a heavy atom's bond to one of its light atoms can be several times too low. The layer's copies are spectators, and whatever the equation names is added to them. Every structure has that same count, which stay whole on the slab but are arranged anew, and its energy is taken against the layer alone, as its own search arranged it, which needn't be the lowest way. What is added can squeeze the spectators into the rest of a small cell, which can cost more than on a wide face at this coverage. Only a metal atom that is added, bare or in a complex, may bond to spectators, and not if one of its ligands is their like. Any other bond to one counts as another species, and so as another step. Whether such a layer would form, or last at a process's temperature, isn't tested here.", "the_layer_alone_in_rev-vdW-DF2": {"copies_by_their_bonds": {"O to 3 Ru": 4}}, "known_errors": ["Against 9 binding energies of H, O and small molecules on Ru, Rh and Ir, derived from measurements, the mean absolute error was 0.33 eV (29% of the mean size) in rev-vdW-DF2, 0.49 (43%) in r²SCAN+rVV10, 0.33 (29%) in optB88-vdW and 0.29 (25%) in RPBE. In rev-vdW-DF2, all of them were too strong. RPBE's error is mostly that of NH₃ and two alkanes, which it binds too weakly or not at all. In rev-vdW-DF2, 7 differences between them of over 0.2 eV (0.61 on average) were 25% off, and 100% had the right sign. So rev-vdW-DF2 missed our pass mark (0.2 eV and 25%, with differences under 50% off and 85% right in sign). Trends between faces are barely tested. No measured case had a halogen, a precursor or a large ligand, or was on Mo or a compound.", "That check is of clean faces. Among spectators only two values were checked, water's binding among O on Ru and CO's barrier to burning among O on Rh (with 0.44 of a layer, against the measured 0.5), and the mean absolute error was 0.18 eV (20% of the mean size) in rev-vdW-DF2, 0.33 (37%) in r²SCAN+rVV10, 0.18 (21%) in optB88-vdW and 0.27 (30%) in RPBE. These are too few for a pass.", "A lower arrangement may exist. A fragment that is no step's reactant has seldom had such a start.", "Of 161 random states and tops on covered faces, a search twice as long from another seed found one lower by over 0.1 eV for 29 (18%), by 1.12 eV at most, and only a higher one for 25. It found one for 1 of the 2 that had none.", "In 14 random cases with no spin in the narrower cells, VASP's r²SCAN+rVV10 gave the saddles' heights over their two ends within 0.008 eV of this program's on average (1.0% of their mean size), and 0.04 eV at worst."], "search": "The learned potential PET-MAD relaxed 56 starts, and then 32 changes to the lowest. Another learned potential relaxed the lowest again. DFT relaxed 4 of the proposed structures.", "reaction": "CH4(g) → C* + 2 H2(g)", "its_energy_eV": {"covered": {"rev-vdW-DF2": 1.84, "r²SCAN+rVV10": 1.97, "optB88-vdW": 1.91, "RPBE": 2.19, "range": "0.35 eV, 18% of their mean size (0.13 eV without RPBE)", "signs": "agree"}, "clean": {"rev-vdW-DF2": 1.1, "r²SCAN+rVV10": 1.13, "optB88-vdW": 1.15, "RPBE": 1.46}}, "rise_from_the_clean_face_eV": {"rev-vdW-DF2": 0.74, "r²SCAN+rVV10": 0.84, "optB88-vdW": 0.76, "RPBE": 0.73, "range": "0.11 eV, 14% of their mean size (0.10 eV without RPBE)", "signs": "agree"}, "in_rev-vdW-DF2": {"bonded": "C to 3 Ru", "bonded_on_the_clean_face": "C to 3 Ru", "bonds_to_the_slab_Å": {"C1–Ru(s)": [1.92, 1.94, 1.94]}, "bader_charge_e": -0.63, "work_function_eV": {"the_layer_alone": 5.46, "with_it": 5.69}, "wavenumbers_cm-1": "467 478 583", "to_the_nearest_spectators_Å": ["C1–O(l) 4.80", "C1–O(l) 5.33", "C1–O(l) 5.33"], "structure_Å": "C1 0.00 0.00 1.02; Ru(s) -1.41 -0.80 -0.01; Ru(s) -0.03 1.65 0.00; Ru(s) 1.42 -0.84 0.00; O(l) -4.15 -2.39 1.25; O(l) 2.73 4.58 1.17; O(l) 5.33 0.07 1.17"}, "run_times": ["a search for a fragment's layers with the learned potential PET-MAD (82 atoms): 707 s on 16 vCPUs (AMD EPYC).", "anneals by molecular dynamics, and relaxations with a learned potential, and not DFT (68 atoms): 100 s on one shared H100.", "relaxations with a learned potential, and not DFT, 2 runs (68 to 69 atoms): 1 s each on one shared H100.", "rev-vdW-DF2 relaxation of a slab in our DFT code, 8 runs (68 to 69 atoms): 27 to 57 s each on 16 vCPUs (AMD EPYC, Intel Xeon).", "rev-vdW-DF2 single point on a slab in our DFT code, with a search for lower electronic states, 4 runs (68 to 69 atoms): 25 to 341 s each on 16 vCPUs (AMD EPYC, Intel Xeon).", "a search for a fragment's poses with the learned potential PET-MAD (65 atoms): 33 s on 16 vCPUs (AMD EPYC).", "a search for a fragment's poses among spectators with the learned potential PET-MAD (69 atoms): 94 s on 16 vCPUs (Intel Xeon).", "r²SCAN+rVV10 single point on a slab in our DFT code, with a search for lower electronic states, 2 runs (68 to 69 atoms): 87 to 117 s each on 16 vCPUs (AMD EPYC).", "optB88-vdW single point on a slab in our DFT code, with a search for lower electronic states, 2 runs (68 to 69 atoms): 34 to 42 s each on 16 vCPUs (AMD EPYC).", "RPBE single point on a slab in our DFT code, with a search for lower electronic states, 2 runs (68 to 69 atoms): 34 to 77 s each on 16 vCPUs (AMD EPYC, Intel Xeon).", "rev-vdW-DF2 force constants of an adsorbate by finite differences in our DFT code (69 atoms): 234 s on 16 vCPUs (Intel Xeon)."]}